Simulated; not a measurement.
{"formula": "Sr3P6O6N8", "space_group": "P-3", "property": "spin–orbit splittings at the band edges", "method": {"name": "r²SCAN with spin–orbit coupling", "program": "dft", "known_error": "In our tests on 11 semiconductors with no atom heavier than tellurium, r²SCAN's split-off energies were typically 5% under the measured ones (in Carrier and Wei, arXiv:cond-mat/0403409), while its gaps are usually too narrow, and its spin splittings have had only one test against measurement (Sakano et al., arXiv:1205.3005)."}, "notes": ["The bands, and so the gap, were made self-consistent with spin–orbit coupling, with no atom moved.", "The crystal has an inversion, which with time reversal keeps every level twofold, so no band's spins are split.", "The remaining notes are on the crystal's structure and ground state.", "The gap in r²SCAN is typically 20 to 30% too narrow, by our tests."], "structure": {"cell": {"a": 7.312, "c": 6.032}, "sites": [["Sr", "1a", 0, 0, 0], ["Sr", "2d", "1/3", "2/3", 0.1158], ["P", "6g", 0.1761, 0.3982, 0.6104], ["O", "6g", 0.074, 0.3641, 0.8387], ["N", "2d", "1/3", "2/3", 0.58], ["N", "6g", 0.0276, 0.3303, 0.3942]], "relaxed_in": "r²SCAN", "starting_structure": "a measured one from the Crystallography Open Database"}, "values": {"r²SCAN_gap_without_the_coupling_eV": 5.13, "r²SCAN_gap_with_the_coupling_eV": 5.13, "valence_top_at": "A", "conduction_bottom_at": "Γ", "valence_spin_splitting_meV": 0, "valence_spin_splitting_coefficient_α_eV_Å": 0, "conduction_spin_splitting_meV": 0, "conduction_spin_splitting_coefficient_α_eV_Å": 0}, "ground_state": {"method": "r²SCAN", "program": "dft", "energy_above_hull_meV_per_atom": 0, "magnetic_order": "none"}, "notes_on_the_results": {"notes": ["Without the coupling, neither edge is a threefold level that lies clear of the other bands, so no split-off energy is given."]}, "run_times": {"this_property": ["r²SCAN+SOC single point with band energies (23 atoms, 4×4×4 k-mesh, with a search for the band edges): 1.7 min on 16 vCPUs (AMD EPYC)."]}}